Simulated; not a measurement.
{"formula": "Ni2VGa", "space_group": "Fm-3m", "property": "vacancy", "of": {"defect": "V vacancy", "charge": 0}, "method": {"name": "r²SCAN supercell, relaxed in a fixed cell", "program": "dft", "known_error": "In 25 pure metals the vacancy's energy was 0.3 eV from the measured one on average and up to 1.1 eV off; no alloy or metallic compound was checked, and of magnetic compounds only two oxides, whose O vacancies were 0.3 and 0.9 eV too high."}, "structure": {"cell": {"a": 5.741}, "sites": [["Ni", "8c", 0.25, 0.25, 0.25], ["V", "4a", 0, 0, 0], ["Ga", "4b", 0.5, 0.5, 0.5]], "relaxed_in": "r²SCAN", "starting_structure": "a measured one from the Crystallography Open Database"}, "values": {"formation_energy_with_its_atom_put_in_its_element_eV": null, "element_as": null, "change_of_net_moment_muB": null}, "ground_state": {"method": "r²SCAN", "program": "dft", "energy_above_hull_meV_per_atom": 15, "magnetic_order": "none"}, "notes_on_the_results": {"notes": ["Its energy isn't settled. It changes the moments of atoms over 5.7 Å away by up to 0.7 μB, so either its own holes or electrons have settled far from it, or the whole supercell has turned magnetic. In a supercell of 64 atoms that repeats every 9.9 Å, the calculation gave 1.05 eV for the vacancy, against bcc V (space group Im-3m). The cell's net moment changed by 3.57 μB. A lone vacancy's energy in this crystal may be very different, so nothing here counts as a value. A learned potential (PET-OMat) gave DFT its first guess."]}, "run_times": {"this_property": ["The learned potential PET-OMat, relaxations of a supercell with a vacancy (63 atoms, 1 defect position): 34 s on 16 vCPUs (Intel Xeon).", "r²SCAN relaxation in a fixed cell, 4 runs (3×3×3 k-mesh): from 18 s (63 atoms, 4 steps) to 4.2 min (63 atoms, spin-polarised, 7 steps) on 16 vCPUs (AMD EPYC), summing to 6.0 min.", "r²SCAN single point, 9 runs: from 26 s (63 atoms, 3×3×3 k-mesh, spin-polarised) to 7.3 min (63 atoms, 6×6×6 k-mesh, spin-polarised) on 16 vCPUs (AMD EPYC), summing to 22 min.", "r²SCAN single point, 2 runs (4 atoms): 4 s (432 k-points) and 7 s (3,456 k-points) on 4 vCPUs (AMD EPYC).", "Together these used 7.8 vCPU-hours.", "Its runs, timed or not, include those on the perfect crystal, but not any shared ones behind its element's energy."]}}